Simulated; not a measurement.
{"material": "Li on GaAs(110)", "family": "semiconductors under one contact", "design": {"semiconductor": "GaAs", "face": "(110)", "contact": "Li"}, "name": "Li on GaAs(110)", "semiconductor": "GaAs", "semiconductor_face": "(110)", "contact": "Li", "contact_structure": "bcc", "contact_space_group": "Im-3m", "spin": "none, so any magnetic order is left out", "terminating_element": null, "segregated_element": null, "method": "Periodic cells of alternating semiconductor and contact, each with two interfaces and its own orientation of the contact, which takes the strain. The learned potential PET-MAD chose each cell's endings and arrangement. Our DFT code then relaxed all but the semiconductor's middle in r²SCAN (PAW, 480 eV). A barrier joins r²SCAN's Fermi level to the bulk's HSE06 band edges through the electrostatic potential in that middle, with spin–orbit coupling in the valence edge. It and the interface energy are means of the cell's two interfaces. The interface energy is against the bulk semiconductor and the strained contact, whose strain energy is the learned potential's, at the chemical potentials given, and against the pure element for any added atoms. A relaxation has settled once its forces are under 0.12 eV/Å and the next step promises under 0.03 eV, or once they are under 0.35 eV/Å and two steps have gained under 0.03 eV.", "check_against_measurements": {"summary": "The calculated electron barriers were compared with 84 published values, for cleanly laid metals and a few silicides on 16 semiconductors, and their difference between two semiconductors under one contact was 0.42 eV off (root mean square), or 0.38 eV without two partly finished cases. Diamond, SiC, GaN and ZnO were then set aside, as their barriers had been 0.6 to 1.2 eV off in separate checks of changing the contact, and on the other eleven it was 0.30 eV off, against 0.58 eV for predicting none, with barriers that were 0.16 eV too low on average, and nearly 0.4 eV on ZnS, ZnTe and CdTe. The difference between two contacts on one III–V crystal was worse than predicting none, and so was that between two nitrides or other such compounds on Si or Ge. On Ge, counting a later comparison, six of the seven contacts that were calculated under 0.35 eV measure 0.49 to 0.60. The ordered alloys, InAs, GaSb, AlSb, AlP, BP, BAs, BeTe, CdSe, the polar faces of CdS, compound contacts on any of these but Si and Ge, hole barriers, interface energies and the effect of changing the face are unchecked.", "properties": {"electron barrier": {"bar": "missed, with an error in a change of 0.42 eV, against a bar of 0.40 and 1.50 for predicting no change, once two partly finished cases are counted", "least_change_taken_as_resolved": "0.45 eV"}}, "failed": {"a barrier's change between two contacts on one III–V crystal": "an error in a change of 0.22 eV, against a bar of 0.40 and 0.17 for predicting no change", "a barrier's change between two nitrides or other such compounds on Si or Ge": "an error in a change of 0.36 eV, against a bar of 0.40 and 0.26 for predicting no change"}}, "notes": ["arsenic's chemical potential is against its layers as r²SCAN relaxed them, which lie much further apart than in grey arsenic", "every interface is clean and at 0 K; the search lets the outer 3 to 4 Å of each crystal mix, which for a reactive metal can take up most or all of the contact, as that may be only 11 Å thick", "the search is short and can miss the lowest arrangement, and the barriers have no image lowering or band bending", "the k-mesh is shifted to leave out the zone's centre, so states at a band's very edge aren't sampled; a negative barrier means that the Fermi level lies in the band, and its size is rough", "VASP supplied the band edges' small steps from the k-mesh to the true extrema, and the spin–orbit shift"], "caution": "Some of these results are doubtful; see the notes after them.", "electron_barrier_eV": 0.5, "hole_barrier_eV": 0.73, "hse06_band_gap_eV": 1.23, "interface_energy_J_per_m2": -3.42, "values_are": "means over the cells", "cells_without_a_result": 0, "barrier_standard_error_eV": 0.14, "barrier_standard_error_is": "from the 0.14 eV by which such a contact's cells usually scatter", "chemical_potentials_against_the_elements_eV": {"Ga": -0.45, "As": -0.45, "Li": 0.0}, "cells": [{"contact_face": "(110)", "contact_strains_percent": [-5.8, -5.8], "area_angstrom2": 45.5, "formula": "As33Ga26Li36", "electron_barrier_eV": 0.5, "hole_barrier_eV": 0.73, "interface_energy_J_per_m2": -3.42, "rough_electron_barriers_at_the_semiconductors_upper_and_lower_faces_from_the_field_in_its_middle_eV": [0.61, 0.39], "depth_of_the_deepest_atom_whose_bonding_differs_from_the_bulks_angstrom": 4.0, "k_mesh": [6, 4, 1], "largest_force_eV_per_angstrom": 0.229, "relaxation_settled": false, "thickest_mixed_layer_angstrom": 8.1, "contact_atoms": 36, "contact_atoms_over_3.6_angstrom_from_the_semiconductors": 0, "structure_from_the_learned_potential": {"lattice_angstrom": [[0.0, 5.671, 0.0], [-8.019, 0.0, 0.0], [-1.94, 1.02, 42.835]], "species": ["As", "As", "Li", "Li", "Li", "Li", "Li", "Li", "As", "As", "Ga", "Li", "Li", "Li", "As", "Li", "Li", "Ga", "As", "As", "Li", "As", "Ga", "Ga", "Ga", "Ga", "As", "As", "Ga", "As", "Ga", "As", "Ga", "As", "Ga", "As", "Ga", "As", "Ga", "As", "Ga", "As", "Ga", "As", "Ga", "As", "Ga", "As", "Ga", "As", "Ga", "As", "Ga", "As", "Ga", "As", "As", "As", "Ga", "Ga", "Ga", "Ga", "As", "Li", "As", "Ga", "Li", "Li", "As", "Li", "Li", "Ga", "Li", "As", "Li", "As", "Li", "Li", "Li", "Li", "Li", "As", "As", "Li", "Li", "Li", "Li", "Li", "Li", "Li", "Li", "Li", "Li", "Li", "Li"], "cartesian_positions_angstrom": [[-3.606, 4.362, -18.47], [-7.473, 3.432, -18.111], [-1.309, 5.206, -17.9], [-1.891, 2.59, -17.588], [-7.083, 1.375, -16.572], [-5.216, 3.368, -16.775], [-3.741, 0.349, -16.475], [-8.351, 3.822, -15.427], [-1.336, 0.791, -15.714], [-5.293, 1.792, -14.74], [-2.845, 2.181, -14.433], [-5.524, 4.808, -13.985], [-2.167, 5.283, -13.514], [-7.774, 1.122, -13.616], [-0.021, 4.392, -12.349], [-4.273, 1.29, -12.254], [-6.034, 3.006, -12.14], [-2.106, 3.02, -12.176], [-4.056, 4.423, -12.021], [-5.979, 1.421, -10.139], [-7.999, 2.914, -10.257], [-2.044, 1.447, -10.1], [-8.005, 5.685, -10.164], [-4.034, 5.575, -9.935], [-6.01, 2.779, -8.057], [-1.992, 2.822, -8.026], [-8.012, 4.278, -8.071], [-4.005, 4.208, -7.961], [-4.01, 0.0, -6.015], [-6.015, 1.418, -6.015], [0.0, 0.0, -6.015], [-2.005, 1.418, -6.015], [-2.005, 2.835, -4.01], [-4.01, 4.253, -4.01], [-6.015, 2.835, -4.01], [0.0, 4.253, -4.01], [0.0, 0.0, -2.005], [-2.005, 1.418, -2.005], [-4.01, 0.0, -2.005], [-6.015, 1.418, -2.005], [-6.015, 2.835, 0.0], [0.0, 4.253, 0.0], [-2.005, 2.835, 0.0], [-4.01, 4.253, 0.0], [-4.01, 0.0, 2.005], [-6.015, 1.418, 2.005], [0.0, 0.0, 2.005], [-2.005, 1.418, 2.005], [-2.005, 2.835, 4.01], [-4.01, 4.253, 4.01], [-6.015, 2.835, 4.01], [0.0, 4.253, 4.01], [0.0, 0.0, 6.015], [-2.005, 1.418, 6.015], [-4.01, 0.0, 6.015], [-6.015, 1.418, 6.015], [-4.029, 4.215, 7.941], [-8.005, 4.287, 8.104], [-2.012, 2.863, 7.983], [-5.994, 2.741, 8.102], [-3.877, 5.483, 9.969], [-0.057, 5.789, 10.151], [-2.131, 1.595, 10.085], [-7.95, 2.966, 10.404], [-5.912, 1.382, 10.278], [-2.799, 3.832, 11.614], [-5.852, 4.723, 12.139], [-4.018, 1.339, 12.184], [-0.452, 4.592, 12.263], [-1.152, 2.202, 13.018], [-6.46, 1.805, 13.955], [-3.939, 3.342, 13.837], [-1.82, 5.365, 14.255], [-4.651, 5.593, 14.429], [-7.112, 5.208, 15.658], [-0.53, 1.69, 15.399], [-3.141, 1.576, 15.76], [-6.685, 2.352, 17.055], [-4.405, 4.216, 16.579], [-1.288, 3.387, 17.071], [-1.121, 0.752, 17.686], [-7.303, 4.615, 18.367], [-3.526, 2.361, 18.132], [-3.048, 1.657, 20.477], [-2.532, 4.348, 19.545], [-5.375, 3.352, 19.572], [-8.082, 2.998, 20.28], [-5.202, 0.48, 18.776], [-7.6, 5.806, 20.611], [-5.262, 1.441, 22.55], [-4.582, 4.428, 22.255], [-7.254, 3.782, 23.347], [-1.878, 2.747, 22.856], [-7.828, 0.634, 23.969], [-2.018, -0.258, 22.429]]}, "structure_relaxed_in_r2scan": {"lattice_angstrom": [[0.0, 5.671, 0.0], [-8.019, 0.0, 0.0], [-1.289, 1.572, 42.461]], "species": ["As", "As", "Li", "Li", "Li", "Li", "Li", "Li", "As", "As", "Ga", "Li", "Li", "Li", "As", "Li", "Li", "Ga", "As", "As", "Li", "As", "Ga", "Ga", "Ga", "Ga", "As", "As", "Ga", "As", "Ga", "As", "Ga", "As", "Ga", "As", "Ga", "As", "Ga", "As", "Ga", "As", "Ga", "As", "Ga", "As", "Ga", "As", "Ga", "As", "Ga", "As", "Ga", "As", "Ga", "As", "As", "As", "Ga", "Ga", "Ga", "Ga", "As", "Li", "As", "Ga", "Li", "Li", "As", "Li", "Li", "Ga", "Li", "As", "Li", "As", "Li", "Li", "Li", "Li", "Li", "As", "As", "Li", "Li", "Li", "Li", "Li", "Li", "Li", "Li", "Li", "Li", "Li", "Li"], "cartesian_positions_angstrom": [[-3.639, 4.362, -18.391], [-7.477, 3.562, -18.046], [-1.347, 5.326, -17.978], [-1.915, 2.666, -17.463], [-7.158, 1.549, -16.483], [-5.167, 3.299, -16.709], [-3.688, 0.17, -16.267], [-8.426, 4.019, -15.476], [-1.337, 0.837, -15.735], [-5.332, 1.729, -14.694], [-2.862, 2.394, -14.583], [-5.67, 4.923, -13.857], [-2.204, 5.352, -13.561], [-7.88, 1.23, -13.652], [-0.022, 4.447, -12.36], [-4.185, 1.317, -12.315], [-6.038, 2.963, -12.204], [-2.086, 3.008, -12.237], [-4.049, 4.416, -12.031], [-5.976, 1.44, -10.136], [-7.999, 2.949, -10.291], [-2.047, 1.462, -10.093], [-8.008, 5.705, -10.165], [-4.036, 5.583, -9.958], [-6.015, 2.787, -8.062], [-1.999, 2.823, -8.028], [-8.018, 4.278, -8.063], [-4.011, 4.218, -7.967], [-4.01, 0.0, -6.015], [-6.015, 1.418, -6.015], [0.0, 0.0, -6.015], [-2.005, 1.418, -6.015], [-2.005, 2.835, -4.01], [-4.01, 4.253, -4.01], [-6.015, 2.835, -4.01], [0.0, 4.253, -4.01], [0.0, 0.0, -2.005], [-2.005, 1.418, -2.005], [-4.01, 0.0, -2.005], [-6.015, 1.418, -2.005], [-6.015, 2.835, 0.0], [0.0, 4.253, 0.0], [-2.005, 2.835, 0.0], [-4.01, 4.253, 0.0], [-4.01, 0.0, 2.005], [-6.015, 1.418, 2.005], [0.0, 0.0, 2.005], [-2.005, 1.418, 2.005], [-2.005, 2.835, 4.01], [-4.01, 4.253, 4.01], [-6.015, 2.835, 4.01], [0.0, 4.253, 4.01], [0.0, 0.0, 6.015], [-2.005, 1.418, 6.015], [-4.01, 0.0, 6.015], [-6.015, 1.418, 6.015], [-4.017, 4.239, 7.985], [-8.0, 4.285, 8.052], [-2.003, 2.86, 7.993], [-5.992, 2.784, 8.069], [-3.861, 5.548, 10.019], [-0.122, 5.766, 10.1], [-2.087, 1.59, 10.052], [-8.009, 2.989, 10.357], [-5.978, 1.412, 10.178], [-3.063, 4.591, 12.214], [-5.812, 5.146, 12.073], [-4.034, 2.006, 11.793], [-0.398, 4.563, 12.236], [-1.531, 2.319, 12.825], [-6.681, 2.174, 13.051], [-4.296, 3.513, 14.089], [-1.522, 5.578, 14.275], [-4.192, 6.289, 14.047], [-6.551, 5.569, 15.081], [-0.212, 1.923, 15.063], [-2.622, 2.048, 15.668], [-6.027, 2.696, 16.038], [-4.152, 4.749, 16.442], [-0.574, 3.834, 16.723], [-0.416, 1.138, 17.417], [-6.474, 5.055, 17.87], [-2.695, 3.047, 17.984], [-2.396, 2.239, 20.294], [-2.007, 4.971, 19.459], [-4.718, 3.925, 19.339], [-7.64, 3.438, 19.634], [-4.515, 1.179, 18.436], [-6.858, 6.107, 20.137], [-4.691, 1.918, 22.207], [-3.731, 4.953, 22.142], [-6.656, 4.544, 22.908], [-1.213, 3.446, 22.602], [-7.14, 1.331, 23.921], [-1.129, 0.467, 22.114]]}}], "notes_on_the_results": {"notes": ["in cell 1 the two interfaces together are rich in the semiconductor's anions, as the search could choose among a face's endings and add atoms; a real contact with fewer to draw on could have another barrier", "in cell 1 none of the contact's atoms is clear of the semiconductor's, so the Fermi level is the reacted layer's, which needn't be a metal", "the relaxation of cell 1 stopped before it had settled, so those values aren't a fully relaxed interface's", "the chemical potentials given are in the middle of the range that the two crystals allow; the search could add or remove atoms at those, as if from a reservoir, and the interface energy includes what that gained; had the two crystals been their only source, with pure elements left over, the same cells would give about −2.9 J/m², or less if those elements reacted in turn", "in its cell the two crystals have mixed, so the interface isn't abrupt: the barrier there is that of the mixed layer found, and not of the contact's own crystal and face, and the interface energy includes the heat of that reaction, as far as this thin cell and short search let it go", "in cell 1 the thin contact has sheared, changed its structure or lost its order, as most atoms in its middle have left its crystal's sites, and the interface energy includes what that gained", "the calculated gap is 0.2 to 0.4 eV narrower than the measured one"]}, "run_times": ["structure search with the learned potential PET-MAD, 4 runs (95 to 165 atoms): 533 to 685 s each on 16 vCPUs (AMD EPYC).", "r²SCAN relaxation in our DFT code (95 atoms): 280 s on 16 vCPUs (AMD EPYC).", "r²SCAN single point in our DFT code (95 atoms): 465 s on 16 vCPUs (AMD EPYC)."]}